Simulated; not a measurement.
{"formula": "Ba8IrAu2Zn", "space_group": "P2/m", "property": "orbital make-up of the electronic states", "method": {"name": "r²SCAN, with Löwdin's projections of the states", "program": "our DFT code", "known_error": "In our tests on 61 crystals, our DFT code and VASP agreed within 0.05 eV on a centre and 1 point on a share nine times in ten, but another choice of orbitals often changes a share by 10 to 60% of itself, and typically moves a centre by 0.1 eV, or by 0.3 for an early metal's d and 0.7 for a metal's p."}, "notes": ["Our DFT code projects the states on free atoms' orbitals, made orthogonal by Löwdin's method, and our own script averages over energy, so counts and shares are approximate.", "The values leave out spin–orbit coupling."], "caution": "The crystal's structure or ground state is in some doubt; see the notes after the results.", "structure": {"cell": {"a": 7.663, "b": 9.728, "c": 7.735, "beta": 90.55}, "sites": [["Ba", "2m", 0.2772, 0, 0.7096], ["Ba", "2n", 0.2968, 0.5, 0.6873], ["Ba", "4o", 0.2008, 0.2265, 0.1872], ["Ir", "1a", 0, 0, 0], ["Au", "2l", 0.5, 0.2452, 0.5], ["Zn", "1b", 0, 0.5, 0]], "relaxed_in": "r²SCAN", "starting_structure": "a calculated one from the Alexandria database"}, "values": {"filled_shells": null, "shares_at_the_fermi_level_percent": null}, "ground_state": {"method": "r²SCAN", "program": "our DFT code", "energy_above_hull_meV_per_atom": 34, "magnetic_order": "antiferromagnetic"}, "notes_on_the_results": {"notes": ["A run for this analysis departs from the ground state's: a moment differs by 0.17 μB. So one of the two isn't converged, or they are in different states. For that reason its figures, which follow, don't count as the crystal's values. Filled states per atom, of the shells that this analysis covers, with their centre, and in brackets their mean energies around the 10% and the 90% mark: Ba 5p, 6.0 electrons at −14.42 eV (−14.78 to −14.17); Ir 5d, 8.9 electrons at −1.97 eV (−2.12 to −1.75); Au 5d, 9.9 electrons at −4.83 eV (−4.90 to −4.77); Zn 3d, 10.0 electrons at −7.47 eV (−7.52 to −7.44). Energies are from the Fermi level, and states are counted down to −12 eV, or −17 for Ba 5p and Zn 3d. A shell may have gaps between its marks, and a little weight in a distant band can pull either one far out.", "A run for this analysis departs from the ground state's: a moment differs by 0.17 μB. So one of the two isn't converged, or they are in different states. For that reason its figures, which follow, don't count as the crystal's values. States at the Fermi level, per eV and per atom of each element: Ba 5d 0.624, Ir 5d 0.105, Au 5d 0.016 and Zn 3d 0.002. So the states there are 63% Ba 5d, 1% Ir 5d and 35% in other orbitals. The d shell of Ba is wide enough to take in part of its neighbours' states, so its share can be too high. All the states, of both spins, per eV and atom: 0.658 at the Fermi level. Below it they average 0.640 over 0.3 eV and 0.612 over 1.5 eV, and above it 0.909 and 1.405. Within 1.5 eV of the Fermi level, and averaged over about 0.1 eV, that density is highest (2.05) at +0.80 eV. Unaveraged, it is under 0.002, as in a gap or a very light band, from about −1.68 to −1.33 eV.", "The remaining notes are on the crystal's structure and ground state.", "DFT often gives a metal weak moments that the real one lacks, so this one's may not be real."]}, "run_times": {"this_property": ["Our DFT code, r²SCAN single point with density of states, 8 runs (24 atoms, 315-point k-mesh for the density of states, spin-polarised): from 7.4 min (60 k-points) to 20 min (168 k-points) on 16 vCPUs (AMD EPYC), summing to 1.8 h.", "Of these, the runs added for the analysis of the shells (methods run: r²SCAN) used 14 vCPU-hours.", "Of these, the runs added for the analysis of the Fermi level (methods run: r²SCAN) used 15 vCPU-hours.", "A calculation may also rest on runs that weren't added for it."]}}